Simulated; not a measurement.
{"formula": "Sc3C", "space_group": "R-3m", "property": "magnetic moments under pressure", "method": {"name": "r²SCAN, from cells of slightly less and more volume with the shape and atoms relaxed, at 0 K", "program": "dft", "known_error": "In our tests of r²SCAN on three strongly magnetic metals, the net moment's fall with pressure was within 12% of the measured one in two of them, but three times too small in YFe₂, and in 29 crystals whose d ln m/d ln V was 1 or more, another meta-GGA found no magnetic order in half, and typically differed by a factor of two in the rest."}, "notes": ["The remaining notes are on the crystal's structure and ground state.", "r²SCAN can give a metal moments that are too large, or that the real one lacks, and can choose the wrong order."], "caution": "Some of these results are doubtful; see the notes after them.", "structure": {"cell": {"a": 3.321, "c": 25.114}, "sites": [["Sc", "3a", 0, 0, 0], ["Sc", "6c", 0, 0, 0.2155], ["C", "3b", 0, 0, 0.5]], "relaxed_in": "r²SCAN", "starting_structure": "a calculated one from the Alexandria database"}, "values": {"log_moment_slope_with_log_volume": 1.04, "hydrostatic_bulk_modulus_GPa": 71.2}, "ground_state": {"method": "r²SCAN", "program": "dft", "energy_above_hull_meV_per_atom": 78, "magnetic_order": "antiferromagnetic"}, "notes_on_the_results": {"notes": ["With 2% less and more volume (steps of 0.02 in ln V), and the shape and atoms relaxed, in the same magnetic order, the pressure changes by +1.48 and −1.37 GPa, which is a bulk modulus of 71.2 GPa. Each 1% of volume changes a by 0.29% and c by 0.42%.", "The integral of the spin density's size, which is 0.44 μB per atom, changes by −2.08% when squeezed and by +2.07% when stretched, so d ln m/d ln V is 1.04.", "Its elastic constants didn't settle whether the structure is mechanically stable, and these results are for it with its symmetry kept."]}, "run_times": {"this_property": ["r²SCAN relaxation in a fixed cell, 5 runs (8 atoms, 625 k-points, spin-polarised): from 8 s (1 step) to 21 s (3 steps) on 16 vCPUs (AMD EPYC), summing to 76 s."]}}